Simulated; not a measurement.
{"material": "amorphous As₂₁Ge₁₅Te₄₉Se₁₅", "nominal_atomic_percent": {"As": 21.0, "Ge": 15.0, "Se": 15.0, "Te": 49.0}, "how_its_cells_were_made": "A learned potential (a NEP) cooled 6 melts of about 100 atoms (starting temperature 1200 K) at 0.7 K/ps, under 0.3 GPa, and another, PET-MAD, annealed them. VASP, in r²SCAN+rVV10 without spin, then relaxed each glass's atoms and volume at 0 K. The melts were cooled under a load, which was chosen to bring six trial glasses near their measured densities. So fast a quench leaves more disorder than a real glass has, and the composition may really crystallise or unmix.", "cell": "Number 5 of 6. One cell's values scatter about the glass's.", "atoms_in_the_cell": {"As": 20, "Ge": 15, "Se": 15, "Te": 48}, "structure": {"method": "A learned potential's quench, last relaxed in r²SCAN+rVV10 by our DFT code.", "cubic_cell_side_angstrom": 14.724, "positions_angstrom": {"As": [[11.96, 0.8, 7.23], [4.65, 5.67, 9.61], [6.66, 13.62, 2.4], [10.26, 11.4, 7.34], [11.77, 6.04, 5.59], [5.81, 2.9, 0.96], [12.55, 12.16, 4.35], [4.76, 12.93, 5.4], [2.42, 4.59, 9.44], [8.84, 6.85, 6.84], [0.3, 6.99, 7.51], [11.3, 3.04, 4.32], [7.27, 11.02, 13.19], [4.26, 11.68, 10.28], [0.38, 10.46, 1.49], [1.54, 10.3, 3.71], [12.54, 12.36, 7.48], [7.2, 7.68, 0.98], [3.48, 5.59, 2.35], [10.91, 3.03, 6.84]], "Ge": [[4.93, 10.7, 12.45], [9.21, 1.34, 0.39], [11.42, 0.63, 9.67], [1.29, 0.41, 7.37], [12.73, 11.94, 9.95], [13.36, 2.96, 12.16], [12.96, 2.01, 14.38], [1.4, 11.94, 7.11], [11.38, 8.52, 2.54], [2.91, 9.35, 14.59], [6.16, 9.32, 8.68], [7.64, 4.85, 7.83], [0.18, 8.02, 1.72], [11.95, 9.13, 12.29], [1.75, 1.6, 1.56]], "Se": [[4.59, 8.42, 13.11], [10.99, 2.9, 0.69], [5.33, 5.16, 7.35], [12.75, 1.23, 3.78], [1.33, 13.66, 5.44], [12.74, 6.15, 7.78], [6.98, 12.49, 4.53], [13.04, 14.12, 10.96], [1.77, 7.2, 0.15], [8.03, 4.46, 10.13], [12.83, 7.02, 1.27], [10.85, 10.86, 10.99], [12.04, 8.3, 4.97], [1.29, 13.38, 9.0], [6.34, 11.7, 9.0]], "Te": [[13.77, 5.42, 12.97], [7.15, 13.63, 13.19], [5.08, 7.32, 3.64], [12.58, 10.98, 1.91], [1.01, 7.74, 4.2], [3.46, 1.87, 7.37], [9.03, 13.74, 7.24], [0.81, 6.55, 10.08], [14.15, 2.23, 7.61], [0.14, 3.46, 0.72], [7.18, 8.83, 6.33], [13.45, 4.52, 4.23], [11.17, 2.95, 10.81], [9.81, 7.99, 9.0], [2.66, 3.67, 12.02], [0.85, 1.68, 11.46], [3.61, 8.59, 8.78], [14.27, 10.06, 12.96], [7.07, 5.33, 4.15], [10.2, 11.03, 4.71], [4.78, 5.14, 0.08], [5.67, 3.54, 10.81], [0.01, 10.25, 10.25], [1.89, 2.39, 4.03], [8.04, 1.17, 2.78], [9.11, 14.13, 9.95], [4.31, 14.43, 3.29], [9.02, 7.07, 13.81], [3.98, 1.06, 0.22], [9.92, 13.83, 14.06], [0.39, 14.1, 1.93], [4.24, 13.9, 11.7], [10.32, 9.41, 14.32], [13.56, 14.17, 14.41], [14.08, 10.29, 6.97], [10.92, 14.08, 3.71], [8.87, 7.32, 3.03], [7.52, 8.13, 10.54], [2.87, 11.95, 13.5], [1.85, 5.19, 6.53], [7.48, 2.63, 13.6], [8.33, 2.66, 6.5], [4.43, 3.55, 3.77], [3.84, 10.05, 2.42], [3.37, 10.26, 6.55], [5.06, 14.39, 7.66], [11.79, 6.69, 11.3], [7.09, 10.37, 1.06]]}}, "density": {"method": "The volume that VASP's r²SCAN+rVV10 gave after the learned potential's quench.", "known_error": "It was about 4% under the measured density in 32 chalcogenide glasses and films.", "g_per_cm3": 5.15}, "thermal_conductivity": {"method": "Calculated by the harmonic theory of Allen and Feldman, in r²SCAN+rVV10 without spin, by our plane-wave PAW DFT code. That relaxed the cell's atoms again at its volume, to 0.003 eV/Å, and found its force constants by perturbation theory, at 300 eV and Γ. They were interpolated to 4×4×4 wavevectors. The long-ranged forces of the Born charges are left out in this cell, where the filled and empty levels at that k-point, which may be a defect's, lie within 0.5 eV, and the levels there are smeared by 0.05 eV. A mode's diffusivity sums its couplings to the others by the heat flux, and we gave that sum's delta function a Gaussian's standard deviation of 0.31 meV, which is four spacings of the lower half of the modes. The modes have Bose–Einstein statistics, and the structure is frozen at every temperature. Anharmonicity, the long free paths of sound waves, any electrons' heat and a film's interfaces are left out.", "known_error": "It usually reads low, and it failed its check on changes. For about 35 chalcogenide glasses and films at room temperature, it gave a median of about 0.75 of the measured value, and 0.6 to 1.15 for eight in ten. Most bulk selenides read about 0.7, as did Ge₂Sb₂Te₅, the best-measured film, while one laboratory's films and two Te-rich glasses mostly read high. It followed the changes among bulk Ge–Ga–Se glasses, but among like tellurides it did worse than assuming none. Other temperatures are unchecked, and many such glasses soften or crystallise below 600 K.", "cautions": ["Some of these results are doubtful; see the notes after them."], "at_300_k_w_per_m_k": 0.133, "along_x_y_and_z_at_300_k_w_per_m_k": [0.147, 0.124, 0.129], "by_temperature_w_per_m_k": {"100 K": 0.126, "150 K": 0.13, "200 K": 0.132, "250 K": 0.133, "300 K": 0.133, "400 K": 0.134, "500 K": 0.134, "600 K": 0.134}, "notes_on_the_results": {"cautions": ["In this cell, some interpolated modes away from Γ are imaginary, and are left out."]}}, "run_times": ["r²SCAN+rVV10 relaxation, perturbation theory and Allen–Feldman sums in our DFT code (98 atoms): 990 s on 16 vCPUs (AMD EPYC)."]}